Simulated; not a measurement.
{"material": "amorphous MgO on InP", "family": "amorphous insulators on silicon, germanium and other cubic channels", "design": {"channel": "InP", "host": "Mg", "guest": null, "share": 0.4, "nitrogen": 0}, "what": "one periodic stack of amorphous MgO and InP(001), with two interfaces", "formula": "In48Mg91O103P40", "method": "A stack is periodic, with two abrupt interfaces on InP(001), and has no native oxide, interlayer, hydrogen or fixed charge. Both of the channel's faces end in In. The insulator has just enough extra anions to take the electrons of the faces' cut bonds. The insulator was melted and quenched between the faces by the learned potential PET-MAD, with every mass set to 25 u, under restraints that keep the channel whole, its back bonds free of anions, the anions apart and the film unpolarised. Then r²SCAN relaxed it for up to about eight steps at one k-point, with the channel's inner planes held, and lined up the two sides by the potentials at their atoms. The insulator's edges are medians over 6 cells of the glass alone, which PET-MAD quenched and r²SCAN relaxed. They are from PBE0 with 1/ε∞ of exact exchange, in one snapshot of PET-MAD's zero-point and 300 K vibrations. The channel's edges are HSE06's at r²SCAN's lattice, with the valence edge raised as spin–orbit coupling raises r²SCAN's. The code is our DFT code, but for the channel's lattice and spin–orbit shift and the glass's ε∞, which are VASP's.", "check_against_measurements": {"summary": "This method failed its check, against internal photoemission from one group on 12 channels and photoemission from seven groups on silicon. Between channels, a change in the insulator's conduction edge over the channel's valence edge was 0.68 eV off (root mean square), where 0.5 was allowed and predicting no change gives 0.70. A change of insulator was 0.69 eV off for electrons, against 0.64, and 0.87 for holes, against 0.92. Without silica, both were about twice as far off as predicting no change. Against internal photoemission, the conduction edges of insulators other than silica lay 0.5 eV too low on silicon, on average, and 0.5 eV too high on germanium. Barriers for holes were 0.7 eV too high on average, and Al₂O₃'s and HfO₂'s on silicon 0.9 to 2.3 eV too high. Nine of the alloy channels weren't compared, SiGe among them. The channel's gap, which the barrier for electrons subtracts, is unchecked, as are the density, the permittivity and the bonds.", "properties": {}}, "caveats": ["The potential feels no long-range field, and it sets where the ions near the interface end up, and so the interface's dipole. Melting eight pairs again in r²SCAN moved their mean barriers by up to 0.7 eV, and the standard errors leave that out.", "A stack has a gap if r²SCAN gives it over 0.3 eV at its one k-point. The others are averaged in, and the mean is unsound if they are the majority.", "By our own rule, a cell is partly crystallised if its cations' strongest Bragg peak is over half a perfect crystal's. Glassy ones have 0.15 to 0.4 of it, and some lie between.", "The hybrid's gaps of these glasses can miss those of real films by about 2 eV either way. Silica's is 9.9 eV against a measured 8.9 (Afanas'ev and Stesmans, 2000)."], "this_stack": {"electron_barrier_ev": 2.444, "hole_barrier_ev": 1.887, "r2scan_gap_at_one_k_point_ev": 1.772}, "mean_of_all_stacks": {"electron_barrier_ev": 2.18, "hole_barrier_ev": 2.151, "percent_with_a_gap": 100.0}, "partly_crystallised": false, "strongest_bragg_peak_of_the_cations": 0.375, "mean_atom_of_the_channel_faces": {"bonds_to_insulator_anions": 2.125, "bonds_to_insulator_cations": 0.812, "bonds_along_the_face": 0.0, "share_with_under_four_bonds": 0.0}, "largest_force_left_ev_angstrom": 0.044, "quench_ps": 13.8, "structure_from_learned_potential": {"lattice_angstrom": [[11.81, 0.0, 0.0], [0.0, 11.81, 0.0], [0.0, 0.0, 33.672]], "sites_fractional": [["In", 0.0182, 0.9905, 0.4405], ["In", 0.2886, 0.3022, 0.4381], ["In", 0.992, 0.5293, 0.4357], ["In", 0.2678, 0.7723, 0.4439], ["In", 0.4881, 0.0189, 0.4352], ["In", 0.7734, 0.2583, 0.4395], ["In", 0.5089, 0.5034, 0.4292], ["In", 0.7157, 0.7283, 0.4508], ["P", 0.1275, 0.3918, 0.398], ["P", 0.3719, 0.1452, 0.3922], ["P", 0.1339, 0.8707, 0.3941], ["P", 0.3752, 0.6377, 0.3958], ["P", 0.6361, 0.367, 0.3931], ["P", 0.8919, 0.1228, 0.3977], ["P", 0.6286, 0.8818, 0.4003], ["P", 0.863, 0.6498, 0.3957], ["In", 0.008, 0.2555, 0.352], ["In", 0.2525, 0.0044, 0.3504], ["In", 0.0018, 0.7544, 0.35], ["In", 0.2533, 0.5075, 0.3509], ["In", 0.5057, 0.2537, 0.3484], ["In", 0.755, 0.0018, 0.353], ["In", 0.5061, 0.759, 0.3517], ["In", 0.7556, 0.5043, 0.3512], ["P", 0.125, 0.125, 0.3069], ["P", 0.375, 0.375, 0.3069], ["P", 0.125, 0.625, 0.3069], ["P", 0.375, 0.875, 0.3069], ["P", 0.625, 0.125, 0.3069], ["P", 0.875, 0.375, 0.3069], ["P", 0.625, 0.625, 0.3069], ["P", 0.875, 0.875, 0.3069], ["In", 0.0, 0.0, 0.263], ["In", 0.25, 0.25, 0.263], ["In", 0.0, 0.5, 0.263], ["In", 0.25, 0.75, 0.263], ["In", 0.5, 0.0, 0.263], ["In", 0.75, 0.25, 0.263], ["In", 0.5, 0.5, 0.263], ["In", 0.75, 0.75, 0.263], ["P", 0.125, 0.375, 0.2192], ["P", 0.375, 0.125, 0.2192], ["P", 0.125, 0.875, 0.2192], ["P", 0.375, 0.625, 0.2192], ["P", 0.625, 0.375, 0.2192], ["P", 0.875, 0.125, 0.2192], ["P", 0.625, 0.875, 0.2192], ["P", 0.875, 0.625, 0.2192], ["In", 0.0, 0.25, 0.1754], ["In", 0.25, 0.0, 0.1754], ["In", 0.0, 0.75, 0.1754], ["In", 0.25, 0.5, 0.1754], ["In", 0.5, 0.25, 0.1754], ["In", 0.75, 0.0, 0.1754], ["In", 0.5, 0.75, 0.1754], ["In", 0.75, 0.5, 0.1754], ["P", 0.125, 0.125, 0.1315], ["P", 0.375, 0.375, 0.1315], ["P", 0.125, 0.625, 0.1315], ["P", 0.375, 0.875, 0.1315], ["P", 0.625, 0.125, 0.1315], ["P", 0.875, 0.375, 0.1315], ["P", 0.625, 0.625, 0.1315], ["P", 0.875, 0.875, 0.1315], ["In", 0.0077, 0.9913, 0.0869], ["In", 0.2523, 0.2469, 0.0877], ["In", 0.9994, 0.5029, 0.0873], ["In", 0.2508, 0.7484, 0.0871], ["In", 0.5031, 0.9954, 0.0866], ["In", 0.7561, 0.2441, 0.0892], ["In", 0.506, 0.4951, 0.088], ["In", 0.7535, 0.7455, 0.0854], ["P", 0.1325, 0.3802, 0.046], ["P", 0.3691, 0.1159, 0.0411], ["P", 0.1301, 0.8658, 0.038], ["P", 0.3761, 0.6153, 0.044], ["P", 0.6364, 0.3711, 0.044], ["P", 0.8744, 0.1131, 0.046], ["P", 0.6291, 0.8708, 0.0411], ["P", 0.8775, 0.618, 0.0369], ["In", 0.0043, 0.243, 0.0096], ["In", 0.2704, 0.9757, 0.9923], ["In", 0.0239, 0.7199, 0.9924], ["In", 0.2492, 0.5001, 0.9973], ["In", 0.5161, 0.2334, 0.0059], ["In", 0.7526, 0.9998, 0.9928], ["In", 0.4888, 0.7463, 0.0012], ["In", 0.7764, 0.4632, 0.9942], ["O", 0.7979, 0.7252, 0.8897], ["Mg", 0.8174, 0.7253, 0.8314], ["Mg", 0.6906, 0.4006, 0.8969], ["Mg", 0.8245, 0.0027, 0.597], ["O", 0.8868, 0.3387, 0.9701], ["O", 0.0562, 0.5182, 0.4952], ["Mg", 0.4025, 0.2894, 0.6714], ["Mg", 0.9643, 0.3867, 0.8605], ["O", 0.6756, 0.2891, 0.6134], ["O", 0.5375, 0.4891, 0.8034], ["Mg", 0.0824, 0.3224, 0.6282], ["O", 0.3811, 0.8996, 0.4627], ["O", 0.7547, 0.161, 0.4903], ["Mg", 0.3081, 0.2704, 0.7474], ["O", 0.8713, 0.9242, 0.7228], ["O", 0.8719, 0.0451, 0.9513], ["O", 0.1137, 0.2223, 0.5788], ["O", 0.2147, 0.8179, 0.8006], ["Mg", 0.3725, 0.7231, 0.5691], ["Mg", 0.8034, 0.4898, 0.7317], ["O", 0.2536, 0.3388, 0.6377], ["Mg", 0.5404, 0.9574, 0.9522], ["Mg", 0.8466, 0.2325, 0.6438], ["Mg", 0.3188, 0.4412, 0.5974], ["O", 0.8453, 0.6307, 0.6989], ["O", 0.6057, 0.0995, 0.9769], ["O", 0.5009, 0.2314, 0.7795], ["O", 0.4816, 0.7722, 0.8611], ["O", 0.0467, 0.4945, 0.8989], ["Mg", 0.4358, 0.0779, 0.8009], ["O", 0.3592, 0.9771, 0.8412], ["O", 0.827, 0.3728, 0.6851], ["O", 0.4808, 0.0408, 0.9081], ["Mg", 0.7169, 0.469, 0.8121], ["Mg", 0.8459, 0.1997, 0.9308], ["Mg", 0.1501, 0.1665, 0.5206], ["O", 0.0309, 0.0166, 0.7977], ["Mg", 0.9566, 0.2627, 0.5625], ["O", 0.7832, 0.8557, 0.7975], ["O", 0.5006, 0.6884, 0.6777], ["Mg", 0.2068, 0.5696, 0.9092], ["Mg", 0.3782, 0.044, 0.6555], ["O", 0.1474, 0.3175, 0.73], ["Mg", 0.2207, 0.2386, 0.8302], ["O", 0.1131, 0.2446, 0.9621], ["Mg", 0.0739, 0.87, 0.514], ["Mg", 0.7433, 0.5033, 0.4993], ["O", 0.1362, 0.6041, 0.9687], ["Mg", 0.9861, 0.3166, 0.7067], ["O", 0.3631, 0.8713, 0.5426], ["O", 0.7684, 0.0778, 0.655], ["Mg", 0.5642, 0.1771, 0.924], ["Mg", 0.8156, 0.0858, 0.7182], ["O", 0.8511, 0.415, 0.4546], ["Mg", 0.4394, 0.8146, 0.6493], ["O", 0.9103, 0.353, 0.6076], ["O", 0.4064, 0.3335, 0.5569], ["Mg", 0.8888, 0.4858, 0.646], ["O", 0.9873, 0.6773, 0.8384], ["Mg", 0.9903, 0.1421, 0.8453], ["Mg", 0.2638, 0.9305, 0.5862], ["O", 0.0005, 0.226, 0.505], ["O", 0.2146, 0.5577, 0.5774], ["O", 0.3964, 0.6077, 0.5254], ["Mg", 0.5698, 0.3746, 0.7463], ["Mg", 0.0583, 0.0574, 0.5922], ["O", 0.9496, 0.6267, 0.5905], ["O", 0.5483, 0.7239, 0.5815], ["O", 0.0709, 0.7368, 0.648], ["O", 0.6176, 0.5865, 0.4691], ["Mg", 0.5676, 0.6595, 0.5245], ["Mg", 0.0844, 0.0564, 0.6692], ["O", 0.8718, 0.0024, 0.8703], ["O", 0.1959, 0.9997, 0.937], ["O", 0.637, 0.7726, 0.7383], ["Mg", 0.8465, 0.8947, 0.9149], ["O", 0.0554, 0.4795, 0.6603], ["O", 0.5038, 0.0671, 0.499], ["O", 0.4741, 0.4606, 0.6292], ["O", 0.0491, 0.2927, 0.8182], ["Mg", 0.129, 0.8551, 0.9189], ["O", 0.8413, 0.8378, 0.5775], ["O", 0.1317, 0.0068, 0.7215], ["O", 0.2726, 0.2075, 0.4861], ["O", 0.7044, 0.2265, 0.9013], ["O", 0.7314, 0.5388, 0.6234], ["Mg", 0.9502, 0.6469, 0.8939], ["Mg", 0.6399, 0.9243, 0.7712], ["O", 0.687, 0.5155, 0.9448], ["O", 0.3684, 0.4112, 0.7126], ["O", 0.9682, 0.967, 0.6345], ["Mg", 0.5353, 0.1465, 0.7231], ["Mg", 0.4628, 0.5308, 0.6866], ["O", 0.4924, 0.3092, 0.9506], ["O", 0.416, 0.6794, 0.773], ["O", 0.8258, 0.1587, 0.816], ["Mg", 0.2252, 0.7651, 0.6671], ["O", 0.4443, 0.183, 0.6251], ["Mg", 0.4455, 0.341, 0.8227], ["Mg", 0.2987, 0.9999, 0.7326], ["Mg", 0.4942, 0.8943, 0.5109], ["O", 0.4153, 0.4004, 0.4665], ["O", 0.5653, 0.2856, 0.6949], ["O", 0.6876, 0.8757, 0.9453], ["Mg", 0.8718, 0.9847, 0.8119], ["Mg", 0.8837, 0.2905, 0.7824], ["Mg", 0.3254, 0.0802, 0.8856], ["Mg", 0.5139, 0.5051, 0.9423], ["Mg", 0.1163, 0.4063, 0.779], ["O", 0.6059, 0.0485, 0.8286], ["O", 0.2876, 0.0903, 0.5516], ["Mg", 0.5896, 0.624, 0.7651], ["O", 0.1321, 0.0097, 0.4882], ["Mg", 0.0206, 0.6505, 0.6952], ["O", 0.6161, 0.4967, 0.5458], ["Mg", 0.6096, 0.1029, 0.627], ["Mg", 0.0045, 0.8244, 0.6046], ["O", 0.9097, 0.1053, 0.5663], ["O", 0.8562, 0.429, 0.535], ["O", 0.4563, 0.9339, 0.7676], ["O", 0.4004, 0.8698, 0.9671], ["O", 0.7281, 0.7999, 0.6457], ["Mg", 0.0224, 0.9063, 0.7482], ["O", 0.3285, 0.4832, 0.9416], ["Mg", 0.0862, 0.1383, 0.7563], ["O", 0.6207, 0.5158, 0.7157], ["Mg", 0.3821, 0.8196, 0.8092], ["O", 0.9853, 0.7887, 0.9358], ["Mg", 0.2123, 0.5954, 0.5201], ["Mg", 0.7393, 0.1047, 0.8618], ["O", 0.2202, 0.7393, 0.8967], ["O", 0.9743, 0.2439, 0.8965], ["Mg", 0.5173, 0.3156, 0.6], ["Mg", 0.4623, 0.7927, 0.7287], ["Mg", 0.8355, 0.9131, 0.6675], ["Mg", 0.6501, 0.0891, 0.5251], ["Mg", 0.3886, 0.3597, 0.907], ["O", 0.7223, 0.3455, 0.7732], ["O", 0.22, 0.0468, 0.6306], ["O", 0.1697, 0.7409, 0.4933], ["O", 0.1565, 0.5716, 0.7891], ["O", 0.292, 0.3666, 0.7976], ["Mg", 0.672, 0.6839, 0.6858], ["O", 0.5155, 0.9569, 0.6386], ["Mg", 0.6746, 0.7079, 0.9268], ["Mg", 0.1885, 0.7051, 0.755], ["Mg", 0.3854, 0.7577, 0.9098], ["Mg", 0.3926, 0.1931, 0.5238], ["Mg", 0.8991, 0.0935, 0.5091], ["Mg", 0.4769, 0.5885, 0.8517], ["Mg", 0.0273, 0.3663, 0.9353], ["Mg", 0.7597, 0.4104, 0.582], ["O", 0.3108, 0.5725, 0.8538], ["O", 0.3638, 0.245, 0.8666], ["O", 0.5111, 0.6755, 0.9436], ["Mg", 0.5781, 0.5692, 0.6019], ["Mg", 0.8054, 0.6946, 0.6089], ["O", 0.9518, 0.4472, 0.7613], ["O", 0.1039, 0.9066, 0.5682], ["Mg", 0.2071, 0.4503, 0.6926], ["O", 0.3395, 0.8712, 0.6954], ["Mg", 0.0963, 0.5963, 0.6161], ["Mg", 0.9384, 0.5778, 0.5359], ["Mg", 0.816, 0.7666, 0.7461], ["O", 0.3076, 0.7877, 0.6172], ["O", 0.0151, 0.7362, 0.748], ["Mg", 0.5156, 0.9432, 0.8616], ["Mg", 0.2724, 0.1886, 0.6009], ["O", 0.917, 0.926, 0.4909], ["Mg", 0.0958, 0.1316, 0.9202], ["O", 0.9316, 0.1892, 0.7398], ["O", 0.0107, 0.2057, 0.6613], ["Mg", 0.1929, 0.9877, 0.8181], ["Mg", 0.8063, 0.8227, 0.5223], ["Mg", 0.2908, 0.9838, 0.5057], ["Mg", 0.623, 0.868, 0.6036], ["Mg", 0.9847, 0.6035, 0.7852], ["O", 0.8229, 0.6625, 0.5022], ["O", 0.258, 0.1225, 0.783], ["O", 0.6638, 0.0173, 0.5761], ["O", 0.8067, 0.4352, 0.8581], ["O", 0.6689, 0.0738, 0.7447], ["O", 0.7679, 0.6124, 0.7866], ["Mg", 0.4586, 0.4532, 0.5208], ["Mg", 0.672, 0.1808, 0.7895], ["O", 0.6392, 0.8133, 0.5033], ["Mg", 0.6671, 0.3876, 0.6665], ["O", 0.1591, 0.1068, 0.8653], ["Mg", 0.9629, 0.3759, 0.495], ["Mg", 0.1675, 0.687, 0.8375], ["O", 0.3744, 0.1371, 0.7064], ["O", 0.5247, 0.4526, 0.8856], ["Mg", 0.3218, 0.5349, 0.7943], ["O", 0.2036, 0.628, 0.7032]]}, "structure_after_r2scan": {"lattice_angstrom": [[11.81, 0.0, 0.0], [0.0, 11.81, 0.0], [0.0, 0.0, 33.672]], "sites_fractional": [["In", 0.0132, 0.9915, 0.4412], ["In", 0.2868, 0.3036, 0.4377], ["In", 0.9861, 0.5287, 0.4344], ["In", 0.2595, 0.7706, 0.4439], ["In", 0.4858, 0.0105, 0.4409], ["In", 0.77, 0.2626, 0.4382], ["In", 0.5066, 0.5054, 0.4284], ["In", 0.7091, 0.7376, 0.4515], ["P", 0.1257, 0.3931, 0.3971], ["P", 0.3747, 0.1419, 0.3948], ["P", 0.1278, 0.8715, 0.3937], ["P", 0.3711, 0.6385, 0.3955], ["P", 0.6338, 0.3697, 0.3919], ["P", 0.8898, 0.1247, 0.3976], ["P", 0.6258, 0.8847, 0.4009], ["P", 0.859, 0.653, 0.3954], ["In", 0.0083, 0.2557, 0.3524], ["In", 0.2528, 0.0051, 0.3524], ["In", 0.0001, 0.7528, 0.3502], ["In", 0.2528, 0.5068, 0.3508], ["In", 0.5029, 0.2509, 0.3494], ["In", 0.7547, 0.0021, 0.3536], ["In", 0.5052, 0.7594, 0.3525], ["In", 0.757, 0.5058, 0.3516], ["P", 0.125, 0.125, 0.3069], ["P", 0.375, 0.375, 0.3069], ["P", 0.125, 0.625, 0.3069], ["P", 0.375, 0.875, 0.3069], ["P", 0.625, 0.125, 0.3069], ["P", 0.875, 0.375, 0.3069], ["P", 0.625, 0.625, 0.3069], ["P", 0.875, 0.875, 0.3069], ["In", 0.0, 0.0, 0.263], ["In", 0.25, 0.25, 0.263], ["In", 0.0, 0.5, 0.263], ["In", 0.25, 0.75, 0.263], ["In", 0.5, 0.0, 0.263], ["In", 0.75, 0.25, 0.263], ["In", 0.5, 0.5, 0.263], ["In", 0.75, 0.75, 0.263], ["P", 0.125, 0.375, 0.2192], ["P", 0.375, 0.125, 0.2192], ["P", 0.125, 0.875, 0.2192], ["P", 0.375, 0.625, 0.2192], ["P", 0.625, 0.375, 0.2192], ["P", 0.875, 0.125, 0.2192], ["P", 0.625, 0.875, 0.2192], ["P", 0.875, 0.625, 0.2192], ["In", 0.0, 0.25, 0.1754], ["In", 0.25, 0.0, 0.1754], ["In", 0.0, 0.75, 0.1754], ["In", 0.25, 0.5, 0.1754], ["In", 0.5, 0.25, 0.1754], ["In", 0.75, 0.0, 0.1754], ["In", 0.5, 0.75, 0.1754], ["In", 0.75, 0.5, 0.1754], ["P", 0.125, 0.125, 0.1315], ["P", 0.375, 0.375, 0.1315], ["P", 0.125, 0.625, 0.1315], ["P", 0.375, 0.875, 0.1315], ["P", 0.625, 0.125, 0.1315], ["P", 0.875, 0.375, 0.1315], ["P", 0.625, 0.625, 0.1315], ["P", 0.875, 0.875, 0.1315], ["In", 0.0051, 0.9932, 0.0866], ["In", 0.2506, 0.2477, 0.0878], ["In", 0.9974, 0.504, 0.0871], ["In", 0.2487, 0.7494, 0.0867], ["In", 0.5009, 0.9968, 0.0864], ["In", 0.7549, 0.2448, 0.089], ["In", 0.5041, 0.4963, 0.088], ["In", 0.7518, 0.7461, 0.0855], ["P", 0.1274, 0.378, 0.0462], ["P", 0.3632, 0.1141, 0.0413], ["P", 0.1238, 0.8648, 0.0379], ["P", 0.3699, 0.6121, 0.044], ["P", 0.6307, 0.3693, 0.0443], ["P", 0.8678, 0.1103, 0.0457], ["P", 0.6239, 0.8687, 0.0415], ["P", 0.8711, 0.6162, 0.037], ["In", 0.9963, 0.2428, 0.0101], ["In", 0.2615, 0.9756, 0.9923], ["In", 0.0159, 0.7191, 0.9923], ["In", 0.2399, 0.4987, 0.997], ["In", 0.5087, 0.2328, 0.0058], ["In", 0.7413, 0.9966, 0.9926], ["In", 0.4806, 0.7461, 0.0016], ["In", 0.7664, 0.4627, 0.9942], ["O", 0.7845, 0.7228, 0.891], ["Mg", 0.8027, 0.7237, 0.8328], ["Mg", 0.6759, 0.3994, 0.8973], ["Mg", 0.8041, 0.0016, 0.597], ["O", 0.8765, 0.3368, 0.9712], ["O", 0.0501, 0.5189, 0.4934], ["Mg", 0.3831, 0.2786, 0.6713], ["Mg", 0.9497, 0.3813, 0.8608], ["O", 0.6639, 0.284, 0.6105], ["O", 0.5263, 0.4802, 0.8033], ["Mg", 0.07, 0.3169, 0.6279], ["O", 0.3601, 0.9045, 0.4594], ["O", 0.7435, 0.1703, 0.4894], ["Mg", 0.289, 0.2662, 0.7471], ["O", 0.8526, 0.919, 0.7229], ["O", 0.8601, 0.0426, 0.9516], ["O", 0.0984, 0.2121, 0.5787], ["O", 0.1978, 0.811, 0.8003], ["Mg", 0.3633, 0.7219, 0.5684], ["Mg", 0.7882, 0.4724, 0.7317], ["O", 0.2425, 0.3281, 0.6356], ["Mg", 0.528, 0.9563, 0.9527], ["Mg", 0.8318, 0.2243, 0.6415], ["Mg", 0.3069, 0.4351, 0.5967], ["O", 0.8361, 0.6017, 0.6951], ["O", 0.5951, 0.0978, 0.9767], ["O", 0.4841, 0.2257, 0.7791], ["O", 0.4674, 0.7684, 0.8619], ["O", 0.0317, 0.4926, 0.8992], ["Mg", 0.4189, 0.0717, 0.8012], ["O", 0.3421, 0.9715, 0.8417], ["O", 0.8103, 0.3537, 0.6849], ["O", 0.4649, 0.0382, 0.909], ["Mg", 0.705, 0.4636, 0.8121], ["Mg", 0.8325, 0.1978, 0.9319], ["Mg", 0.139, 0.1612, 0.52], ["O", 0.0142, 0.0076, 0.7987], ["Mg", 0.9457, 0.2584, 0.5621], ["O", 0.7639, 0.8528, 0.7988], ["O", 0.4841, 0.6798, 0.6793], ["Mg", 0.1935, 0.5677, 0.9094], ["Mg", 0.3641, 0.0293, 0.657], ["O", 0.1296, 0.3133, 0.7296], ["Mg", 0.2038, 0.233, 0.8303], ["O", 0.1035, 0.2441, 0.962], ["Mg", 0.0648, 0.8691, 0.5131], ["Mg", 0.7333, 0.5113, 0.4992], ["O", 0.1247, 0.6007, 0.9689], ["Mg", 0.9714, 0.2986, 0.7064], ["O", 0.3639, 0.8731, 0.5448], ["O", 0.7485, 0.0675, 0.6516], ["Mg", 0.5491, 0.1752, 0.9239], ["Mg", 0.7972, 0.0792, 0.7185], ["O", 0.8481, 0.4168, 0.4533], ["Mg", 0.4264, 0.8025, 0.6482], ["O", 0.8989, 0.3491, 0.6072], ["O", 0.4009, 0.3332, 0.5564], ["Mg", 0.8723, 0.4758, 0.6508], ["O", 0.9711, 0.6757, 0.8394], ["Mg", 0.9743, 0.1357, 0.8466], ["Mg", 0.2496, 0.9254, 0.5865], ["O", 0.9875, 0.2234, 0.5047], ["O", 0.1988, 0.5468, 0.5765], ["O", 0.3824, 0.6072, 0.5241], ["Mg", 0.5559, 0.3686, 0.7469], ["Mg", 0.0387, 0.0534, 0.5921], ["O", 0.948, 0.6524, 0.5842], ["O", 0.5364, 0.7216, 0.5818], ["O", 0.0551, 0.7322, 0.6488], ["O", 0.6112, 0.5946, 0.4671], ["Mg", 0.5505, 0.667, 0.5217], ["Mg", 0.0702, 0.0462, 0.669], ["O", 0.8564, 0.9987, 0.871], ["O", 0.1868, 0.9996, 0.937], ["O", 0.6232, 0.7627, 0.7392], ["Mg", 0.8327, 0.8905, 0.9151], ["O", 0.0436, 0.475, 0.6583], ["O", 0.4947, 0.0748, 0.5016], ["O", 0.4664, 0.4562, 0.628], ["O", 0.0336, 0.2848, 0.8187], ["Mg", 0.1166, 0.8558, 0.9192], ["O", 0.7997, 0.8391, 0.5805], ["O", 0.1152, 0.9963, 0.7218], ["O", 0.2549, 0.2287, 0.4884], ["O", 0.6911, 0.2247, 0.9022], ["O", 0.7253, 0.5338, 0.6207], ["Mg", 0.9354, 0.6432, 0.8948], ["Mg", 0.6217, 0.9171, 0.7706], ["O", 0.6752, 0.5146, 0.9453], ["O", 0.3497, 0.4049, 0.7109], ["O", 0.9521, 0.9606, 0.6332], ["Mg", 0.5175, 0.1424, 0.7239], ["Mg", 0.4501, 0.5203, 0.6855], ["O", 0.4805, 0.3083, 0.9508], ["O", 0.4048, 0.6719, 0.7756], ["O", 0.8093, 0.1537, 0.8167], ["Mg", 0.2098, 0.7604, 0.6679], ["O", 0.4311, 0.173, 0.6252], ["Mg", 0.4281, 0.3357, 0.8216], ["Mg", 0.2826, 0.9923, 0.7331], ["Mg", 0.5178, 0.9214, 0.5343], ["O", 0.4168, 0.3995, 0.4652], ["O", 0.5468, 0.2801, 0.6949], ["O", 0.6737, 0.8722, 0.9459], ["Mg", 0.8539, 0.9814, 0.8126], ["Mg", 0.8694, 0.2812, 0.7829], ["Mg", 0.3087, 0.0752, 0.8864], ["Mg", 0.5009, 0.5034, 0.943], ["Mg", 0.0965, 0.4001, 0.779], ["O", 0.588, 0.0484, 0.83], ["O", 0.2769, 0.0878, 0.5505], ["Mg", 0.5728, 0.6166, 0.766], ["O", 0.1282, 0.0079, 0.4879], ["Mg", 0.0036, 0.6424, 0.695], ["O", 0.6056, 0.5019, 0.5425], ["Mg", 0.5873, 0.0894, 0.6258], ["Mg", 0.994, 0.8182, 0.604], ["O", 0.8857, 0.1048, 0.5657], ["O", 0.8489, 0.4372, 0.534], ["O", 0.4403, 0.9266, 0.768], ["O", 0.3899, 0.8683, 0.9684], ["O", 0.7206, 0.7827, 0.6503], ["Mg", 0.0022, 0.9006, 0.7489], ["O", 0.3166, 0.4821, 0.9414], ["Mg", 0.071, 0.1267, 0.7578], ["O", 0.6082, 0.5078, 0.7157], ["Mg", 0.3661, 0.8131, 0.8098], ["O", 0.9736, 0.787, 0.9361], ["Mg", 0.2022, 0.5919, 0.5197], ["Mg", 0.7235, 0.1013, 0.8629], ["O", 0.207, 0.7381, 0.8979], ["O", 0.9607, 0.2411, 0.8974], ["Mg", 0.5037, 0.3078, 0.6007], ["Mg", 0.4461, 0.7837, 0.729], ["Mg", 0.8232, 0.9045, 0.6673], ["Mg", 0.6387, 0.1182, 0.5272], ["Mg", 0.3765, 0.3588, 0.9068], ["O", 0.7084, 0.3391, 0.7729], ["O", 0.2071, 0.0373, 0.6309], ["O", 0.1618, 0.7408, 0.4936], ["O", 0.1342, 0.566, 0.7898], ["O", 0.2746, 0.3622, 0.7972], ["Mg", 0.6577, 0.6692, 0.6877], ["O", 0.5052, 0.9436, 0.638], ["Mg", 0.6601, 0.7048, 0.9272], ["Mg", 0.1596, 0.6997, 0.756], ["Mg", 0.3724, 0.7545, 0.9106], ["Mg", 0.3769, 0.1956, 0.5237], ["Mg", 0.8835, 0.0935, 0.508], ["Mg", 0.4603, 0.5852, 0.8508], ["Mg", 0.0142, 0.3647, 0.9358], ["Mg", 0.7548, 0.4084, 0.5813], ["O", 0.2935, 0.5693, 0.8541], ["O", 0.3473, 0.2423, 0.8669], ["O", 0.4981, 0.6733, 0.9447], ["Mg", 0.5709, 0.5631, 0.5988], ["Mg", 0.7993, 0.6869, 0.6105], ["O", 0.9329, 0.4368, 0.763], ["O", 0.0892, 0.9057, 0.5675], ["Mg", 0.1895, 0.4487, 0.6934], ["O", 0.3275, 0.8682, 0.6942], ["Mg", 0.0819, 0.594, 0.6144], ["Mg", 0.9332, 0.5857, 0.5324], ["Mg", 0.7988, 0.7633, 0.7486], ["O", 0.2913, 0.7787, 0.6167], ["O", 0.9882, 0.7294, 0.7483], ["Mg", 0.4987, 0.9403, 0.8623], ["Mg", 0.2575, 0.1783, 0.6014], ["O", 0.9074, 0.9277, 0.4913], ["Mg", 0.0831, 0.1304, 0.9207], ["O", 0.917, 0.1771, 0.7407], ["O", 0.9963, 0.1956, 0.6597], ["Mg", 0.1762, 0.9802, 0.8189], ["Mg", 0.7922, 0.8251, 0.5237], ["Mg", 0.29, 0.9741, 0.5064], ["Mg", 0.6257, 0.8511, 0.6077], ["Mg", 0.9577, 0.5955, 0.7865], ["O", 0.8164, 0.6694, 0.4998], ["O", 0.2405, 0.1166, 0.7832], ["O", 0.633, 0.0109, 0.5713], ["O", 0.7929, 0.432, 0.8587], ["O", 0.6512, 0.0685, 0.745], ["O", 0.7604, 0.6084, 0.7873], ["Mg", 0.4496, 0.4536, 0.52], ["Mg", 0.6552, 0.1747, 0.7904], ["O", 0.6286, 0.818, 0.5043], ["Mg", 0.6514, 0.3745, 0.6658], ["O", 0.1424, 0.1005, 0.8657], ["Mg", 0.9557, 0.3768, 0.4951], ["Mg", 0.1481, 0.6823, 0.8379], ["O", 0.3573, 0.1298, 0.7066], ["O", 0.5111, 0.4532, 0.8863], ["Mg", 0.2997, 0.5317, 0.795], ["O", 0.1843, 0.6252, 0.7047]]}, "definitions": "The barrier for holes is the channel's valence edge less the insulator's, and that for electrons is the insulator's conduction edge less the channel's. By our own rule, the glass's valence edge passes over one filled level for every 20 anions, which in oxides usually puts it 0.2 to 0.7 eV under the highest, and with nitrogen can put it further. Its conduction edge passes over up to as many empty levels that are spread over fewer than ten atoms.", "run_times": ["r²SCAN and HSE06 on the channel's crystal in our DFT code (8 atoms): 28 s on 16 vCPUs (AMD EPYC).", "melt, quench and vibrations of the glass with PET-MAD, 6 runs (132 atoms): 2,167 to 2,276 s each on 4 vCPUs (AMD EPYC).", "r²SCAN relaxation of the glass in our DFT code, 6 runs (132 atoms): 111 to 925 s each on 16 vCPUs (AMD EPYC, Intel Xeon).", "levels of the glass in our DFT code, once with HSE06 and twice with dielectric-dependent PBE0, 6 runs (132 atoms): 323 to 548 s each on 16 vCPUs (AMD EPYC).", "melt and quench of the insulator on the channel with PET-MAD, 10 runs (282 atoms): 941 to 1,641 s each on 16 vCPUs (AMD EPYC, Intel Xeon).", "r²SCAN relaxation of the stack in our DFT code, 10 runs (282 atoms): 175 to 472 s each on 16 vCPUs (AMD EPYC, Intel Xeon)."]}